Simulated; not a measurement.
{"material": "amorphous Ge₂₀Te₇₄Se₆", "nominal_atomic_percent": {"Ge": 20.0, "Se": 6.0, "Te": 74.0}, "how_its_cells_were_made": "A learned potential (a NEP) cooled 6 melts of about 100 atoms (starting temperature 1200 K) at 0.7 K/ps, under 0.3 GPa, and another, PET-MAD, annealed them. VASP, in r²SCAN+rVV10 without spin, then relaxed each glass's atoms and volume at 0 K. The melts were cooled under a load, which was chosen to bring six trial glasses near their measured densities. So fast a quench leaves more disorder than a real glass has, and the composition may really crystallise or unmix.", "cell": "Number 5 of 6. One cell's values scatter about the glass's.", "atoms_in_the_cell": {"Ge": 20, "Se": 6, "Te": 74}, "structure": {"method": "A learned potential's quench, last relaxed in r²SCAN+rVV10 by our DFT code.", "cubic_cell_side_angstrom": 15.187, "positions_angstrom": {"Ge": [[8.83, 3.66, 0.87], [1.11, 13.57, 13.89], [1.22, 8.85, 3.22], [12.37, 2.63, 2.04], [8.53, 4.97, 6.96], [10.57, 11.83, 10.68], [13.29, 5.48, 0.06], [7.03, 7.15, 4.66], [14.83, 14.9, 8.72], [2.35, 3.33, 9.7], [7.17, 12.52, 11.85], [10.03, 15.11, 3.96], [8.86, 12.3, 0.13], [6.02, 9.24, 5.61], [5.42, 11.01, 8.85], [2.77, 10.73, 11.81], [6.75, 8.74, 1.39], [10.42, 5.57, 12.67], [14.95, 14.88, 1.81], [7.4, 0.77, 0.9]], "Se": [[9.33, 1.61, 14.96], [8.52, 10.71, 11.18], [12.68, 3.2, 14.9], [7.6, 6.7, 2.37], [11.08, 11.32, 8.42], [9.2, 6.83, 5.66]], "Te": [[14.45, 3.6, 3.27], [12.35, 13.01, 14.18], [1.5, 2.88, 0.3], [2.62, 10.17, 14.39], [8.78, 10.37, 2.07], [1.59, 3.17, 7.24], [10.43, 4.12, 2.9], [13.69, 6.62, 9.03], [4.94, 9.49, 10.88], [0.31, 2.63, 11.29], [14.26, 8.75, 1.56], [8.26, 14.81, 12.45], [8.97, 2.74, 10.14], [14.19, 13.11, 10.54], [5.79, 13.4, 9.79], [10.49, 12.67, 4.93], [0.07, 11.24, 14.51], [5.81, 14.84, 14.37], [10.66, 13.82, 7.73], [12.47, 11.45, 3.18], [6.22, 11.75, 14.29], [12.58, 8.74, 5.42], [3.61, 8.63, 6.46], [13.76, 13.89, 6.52], [12.76, 6.14, 6.47], [10.27, 10.06, 14.84], [7.79, 14.28, 2.84], [6.48, 3.01, 1.86], [4.55, 11.77, 2.47], [0.8, 5.67, 0.15], [5.4, 5.65, 11.81], [4.33, 8.96, 2.4], [2.18, 15.14, 7.99], [13.68, 1.96, 9.37], [8.58, 5.76, 14.52], [6.42, 5.53, 8.26], [15.05, 12.48, 3.1], [9.21, 6.96, 10.83], [2.29, 14.51, 0.85], [0.29, 1.04, 4.2], [2.85, 13.37, 11.89], [7.49, 9.9, 7.7], [10.58, 4.11, 8.29], [3.2, 2.52, 13.37], [14.08, 15.0, 13.34], [10.93, 3.08, 12.01], [0.04, 9.36, 5.6], [4.41, 1.86, 10.24], [5.97, 2.22, 7.86], [3.75, 7.32, 13.39], [1.6, 6.25, 3.84], [6.68, 8.84, 13.97], [4.72, 0.33, 4.06], [10.6, 14.43, 10.71], [6.36, 11.6, 4.61], [5.61, 3.86, 13.94], [5.66, 14.85, 6.7], [10.29, 1.68, 5.96], [2.93, 5.92, 9.74], [1.3, 13.65, 5.65], [1.32, 6.11, 12.59], [4.03, 5.68, 2.67], [1.04, 5.96, 7.63], [11.97, 0.05, 2.18], [2.86, 2.25, 3.83], [14.91, 11.11, 8.77], [7.83, 2.96, 5.36], [5.24, 5.38, 5.42], [11.43, 8.37, 10.0], [0.76, 9.44, 10.67], [3.38, 11.23, 7.29], [12.69, 6.8, 13.1], [12.52, 6.67, 2.28], [12.33, 10.83, 12.32]]}}, "density": {"method": "The volume that VASP's r²SCAN+rVV10 gave after the learned potential's quench.", "known_error": "It was about 4% under the measured density in 32 chalcogenide glasses and films.", "g_per_cm3": 5.39}, "thermal_conductivity": {"method": "Calculated by the harmonic theory of Allen and Feldman, in r²SCAN+rVV10 without spin, by our plane-wave PAW DFT code. That relaxed the cell's atoms again at its volume, to 0.003 eV/Å, and found its force constants by perturbation theory, at 300 eV and Γ. They were interpolated to 4×4×4 wavevectors, with the long-ranged forces of the Born charges. A mode's diffusivity sums its couplings to the others by the heat flux, and we gave that sum's delta function a Gaussian's standard deviation of 0.28 meV, which is four spacings of the lower half of the modes. The modes have Bose–Einstein statistics, and the structure is frozen at every temperature. Anharmonicity, the long free paths of sound waves, any electrons' heat and a film's interfaces are left out.", "known_error": "It usually reads low, and it failed its check on changes. For about 35 chalcogenide glasses and films at room temperature, it gave a median of about 0.75 of the measured value, and 0.6 to 1.15 for eight in ten. Most bulk selenides read about 0.7, as did Ge₂Sb₂Te₅, the best-measured film, while one laboratory's films and two Te-rich glasses mostly read high. It followed the changes among bulk Ge–Ga–Se glasses, but among like tellurides it did worse than assuming none. Other temperatures are unchecked, and many such glasses soften or crystallise below 600 K.", "cautions": ["Some of these results are doubtful; see the notes after them."], "at_300_k_w_per_m_k": 0.124, "along_x_y_and_z_at_300_k_w_per_m_k": [0.114, 0.112, 0.146], "by_temperature_w_per_m_k": {"100 K": 0.118, "150 K": 0.121, "200 K": 0.123, "250 K": 0.123, "300 K": 0.124, "400 K": 0.124, "500 K": 0.124, "600 K": 0.124}, "notes_on_the_results": {"cautions": ["In this cell, some interpolated modes away from Γ are imaginary, and are left out."]}}, "dielectric_response": {"method": "Perturbation theory in r²SCAN+rVV10 by our DFT code, on one shifted k-point, with the ions' part from the harmonic modes at Γ. One soft mode can dominate that part in a cell.", "known_error": "These weren't checked against measurements, and defect levels in a quenched cell's gap can inflate them. In 99 chalcogenide cells the electronic constant was a median 6% above that of a method in VASP, and the static one 9%. In this cell, the program warned that the k-points may be too few for this response.", "electronic_dielectric_constant": 15.9, "static_dielectric_constant": 47.3, "mean_born_charges_e": {"Ge": 2.04, "Se": -1.64, "Te": -0.42}}, "run_times": ["r²SCAN+rVV10 relaxation, perturbation theory with a field and Allen–Feldman sums in our DFT code (100 atoms): 3,034 s on 16 vCPUs (AMD EPYC)."]}